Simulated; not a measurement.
{"formula": "Ba2Nb3WO12", "space_group": "R-3m", "property": "relaxed structure and formation energy", "method": {"name": "r²SCAN+U (U = 3 eV on W)", "program": "dft", "known_error": "On oxides and halides with a U in our tests, it missed measured formation enthalpies by 0.03 eV per atom and volumes by 1% on average. Its competing phases and elements may have used any of our builds. Put on one zero, their energies agreed within 0.13 meV per atom in nine of ten, but about one magnetic run in fifty ended in another state."}, "notes": ["A learned potential took the relaxation's first steps, and DFT finished it. No distortion of lower symmetry was looked for, except any that an order of spins or orbitals brings, so the crystal may be unstable against one.", "The values with spin–orbit coupling rest on a further run, with no atom moved and the spins started along c. All the others leave it out.", "The hull is built from a list of measured and predicted phases of these elements, in the same method. Most of those were relaxed by a learned potential and then loosely by DFT, which in a few left the potential's cell as it was.", "The energies of the metals with a U, and of O₂, F₂ and Cl₂, each have a shift that is fitted to measured formation enthalpies.", "A label such as O1 counts that element's sites, in the structure's order.", "The formation energy is relative to bcc Ba, bcc Nb, W's fitted energy and O₂'s fitted energy.", "Our list of phases has no other structure of this formula, so none was compared.", "Its gap is called direct or indirect in the zone of the magnetic cell, which is twice as large as the crystal's primitive cell and folds its bands.", "The formation energy isn't corrected for spin–orbit coupling.", "The gap in r²SCAN+U may be too narrow, but a U on Mo or W can also open a gap in a crystal that is really a metal.", "The magnetic orders were compared without spin–orbit coupling, which is strong on W, and can change which is lowest.", "r²SCAN+U can choose the wrong magnetic order, or give one to a crystal that really has none.", "A U can give moments to a compound with one d electron that really has none, as it does the metal SrVO₃, and VO₂, whose ions really pair."], "caution": "Some of these results are doubtful; see the notes after them.", "values": {"formation_energy_eV_per_atom": -2.929, "energy_above_hull_meV_per_atom": 120, "band_gap_eV": 1.34, "gap_is_direct": false, "least_direct_gap_eV": 1.52, "density_g_per_cm3": 5.46, "volume_Å3_per_atom": 15.69, "magnetic_order": "antiferromagnetic", "kind_of_order_is_decided_in_this_method": true, "net_moment_μB_per_formula_unit": 0.0, "band_gap_with_spin_orbit_eV": 1.23, "dimensions_of_bonding": 3, "is_polar": false, "nearest_neighbours_Å": {"W–O": 1.96, "Nb–O": 1.98, "Ba–O": 2.78}, "neighbours": {"Ba": "6 O (3 at 2.78 and 3 at 2.85 Å)", "Nb": "6 O at 1.98 Å [NbO₆ octahedron, angles 86 to 94°]", "W": "6 O at 1.96 Å [WO₆ octahedron, angles 86 to 94°]", "O1": "2 Nb at 1.98 Å (139° apart) and 1 Ba at 2.85 Å", "O2": "1 W at 1.96 Å, 1 Nb at 1.98 Å (W–O–Nb 136°) and 1 Ba at 2.78 Å"}, "shortest_distances_of_other_pairs_Å": {"Ba–Nb": 3.56, "Nb–W": 3.65, "Nb–Nb": 3.71}, "lowest_mixture_of_other_formulas": [{"formula": "BaNb2O6", "space_group": "P2_1/c", "share_of_atoms": 0.75, "formation_energy_eV_per_atom": -3.22, "structure_is_from": "the Materials Project"}, {"formula": "BaWO4", "space_group": "I4_1/a", "share_of_atoms": 0.167, "formation_energy_eV_per_atom": -2.812, "structure_is_from": "the Materials Project"}, {"formula": "WO2", "space_group": "P4_2/mnm", "share_of_atoms": 0.083, "formation_energy_eV_per_atom": -1.988, "structure_is_from": "the Materials Project"}], "energy_above_that_mixture_meV_per_atom": 120}, "structure": {"cell": {"a": 7.42, "c": 17.767}, "sites": [["Ba", "6c", 0, 0, 0.3267], ["Nb", "9d", 0.5, 0, 0.5], ["W", "3a", 0, 0, 0], ["O", "18h", 0.1225, 0.8775, 0.1931], ["O", "18h", 0.1293, 0.8707, 0.9413]], "relaxed_in": "r²SCAN+U (U = 3 eV on W)", "before_relaxation": {"source": "a calculated one from the Alexandria database", "space_group": "R-3m", "cell": {"a": 7.54, "c": 18.141}, "sites": [["Ba", "6c", 0, 0, 0.3222], ["Nb", "9d", 0.5, 0, 0.5], ["W", "3a", 0, 0, 0], ["O", "18h", 0.1219, 0.8781, 0.1927], ["O", "18h", 0.1294, 0.8706, 0.9409]]}}, "notes_on_the_results": {"notes": ["Through its 6 O, Ba shares faces with 3 Nb, and corners with 3 W. Through its 6 O, Nb shares faces with 2 Ba, and corners with 4 Nb (Nb–O–Nb 139°) and 2 W. Through its 6 O, W shares corners with 6 Ba and 6 Nb.", "The spins lie 7.3 Å or more apart and hardly couple, so they would be paramagnetic at all but the lowest temperatures.", "Occupations of the d shells' natural orbitals, out of 1 for each spin, with U = 3 eV on W: W, majority 0.96, 0.37 × 2, 0.28 × 2 and minority 0.36 × 2, 0.26 × 2, 0.19.", "The electrons with a U may settle in several states, and this is the lowest that a search found in this cell.", "Its band edges weren't searched for again with spin–orbit coupling, so its gap with that may be too wide."]}, "run_times": {"relaxation_and_ground_state": ["The learned potential PET-MAD, first guess at the structure, which DFT may not use (18 atoms): 16 s on 4 vCPUs (Intel Xeon).", "r²SCAN+U single point (18 atoms, 3×3×3 k-mesh, spin-polarised): 24 s on 4 vCPUs (AMD EPYC).", "r²SCAN+U search for the lowest filling of the orbitals, 2 runs (spin-polarised, light settings): 16 s (36 atoms, 4 k-points) and 1.8 min (18 atoms, 2×2×2 k-mesh) on 4 vCPUs (AMD EPYC).", "r²SCAN+U single point, 9 runs: from 9 s (18 atoms, 50 k-points, light settings) to 24 s (18 atoms, 3×3×3 k-mesh, spin-polarised) on 4 vCPUs (AMD EPYC), summing to 2.6 min.", "r²SCAN+U single point, 6 runs (spin-polarised): from 10 s (36 atoms, 25 k-points, light settings) to 22 s (36 atoms, 98 k-points) on 16 vCPUs (AMD EPYC), summing to 94 s.", "r²SCAN+U relaxation (18 atoms, 4×4×4 k-mesh, spin-polarised, 6 steps): 14 s on 16 vCPUs (AMD EPYC).", "r²SCAN+U single point with band energies, 3 runs (36 atoms, spin-polarised): from 18 s (16 k-points, bands at 9 k-points) to 37 s (98 k-points, bands at 27 k-points) on 16 vCPUs (AMD EPYC), summing to 85 s.", "r²SCAN+U+SOC single point with band energies (36 atoms, 16 k-points, bands at 9 k-points): 39 s on 16 vCPUs (AMD EPYC).", "Together these used 83 vCPU-minutes."]}}